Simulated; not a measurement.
{"formula": "Sc2FeIn8", "space_group": "P4/mmm", "property": "magnetic moments under pressure", "method": {"name": "r²SCAN, from cells of slightly less and more volume with the shape and atoms relaxed, at 0 K", "program": "dft", "known_error": "In our tests of r²SCAN on three strongly magnetic metals, the net moment's fall with pressure was within 12% of the measured one in two of them, but three times too small in YFe₂, and in 29 crystals whose d ln m/d ln V was 1 or more, another meta-GGA found no magnetic order in half, and typically differed by a factor of two in the rest."}, "notes": ["The remaining notes are on the crystal's structure and ground state.", "r²SCAN puts the magnetic metals Cr, Fe and Co too low in energy beside many of their compounds, so one that has been made can seem unstable, most of all where that element is among its competing phases.", "r²SCAN can give a metal moments that are too large, or that the real one lacks, and can choose the wrong order."], "structure": {"cell": {"a": 4.511, "c": 11.911}, "sites": [["Sc", "2g", 0, 0, 0.3125], ["Fe", "1a", 0, 0, 0], ["In", "2e", 0, 0.5, 0.5], ["In", "2h", 0.5, 0.5, 0.3108], ["In", "4i", 0, 0.5, 0.1257]], "relaxed_in": "r²SCAN", "starting_structure": "a guess, made by putting other elements into a known structure and scaling its cell"}, "values": {"log_moment_slope_with_log_volume": 0.85, "hydrostatic_bulk_modulus_GPa": 66.2}, "ground_state": {"method": "r²SCAN", "program": "dft", "energy_above_hull_meV_per_atom": 33, "magnetic_order": "antiferromagnetic"}, "notes_on_the_results": {"notes": ["With 2% less and more volume (steps of 0.02 in ln V), and the shape and atoms relaxed, in the same magnetic order, the pressure changes by +1.39 and −1.26 GPa, which is a bulk modulus of 66.2 GPa. Each 1% of volume changes a by 0.36% and c by 0.28%.", "The integral of the spin density's size, which is 0.29 μB per atom, changes by −1.78% when squeezed and by +1.63% when stretched, so d ln m/d ln V is 0.85."]}, "run_times": {"this_property": ["r²SCAN relaxation in a fixed cell, 5 runs (22 atoms, 243 k-points, spin-polarised): from 47 s (1 step) to 1.8 min (2 steps) on 16 vCPUs (Intel Xeon), summing to 7.4 min."]}}